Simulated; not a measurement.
{"formula": "BaSrZn2O2Se2", "space_group": "P3m1", "property": "orbital make-up of the electronic states", "method": {"name": "r²SCAN, with Löwdin's projections of the states", "program": "our DFT code", "known_error": "In our tests on 61 crystals, our DFT code and VASP agreed within 0.05 eV on a centre and 1 point on a share nine times in ten, but another choice of orbitals often changes a share by 10 to 60% of itself, and typically moves a centre by 0.1 eV, or by 0.3 for an early metal's d and 0.7 for a metal's p."}, "notes": ["Our DFT code projects the states on free atoms' orbitals, made orthogonal by Löwdin's method, and our own script averages over energy, so counts and shares are approximate.", "A shell's centre is the mean energy of the middle 80% of its filled states, over all its element's atoms, and its marks are the means around their 10% and 90% points. Its count includes its share of the bonds, so a formally empty shell has one too.", "What a shell has below the lowest energy that is counted, as in the 2s bands of N, O and F, is left out, so its count can be short.", "In our tests against measurement (in arXiv:1505.05245 and arXiv:2007.11150), r²SCAN put the d states of Zn and Cd 1.6 to 3.2 eV too high.", "Energies are from the valence-band top, and states are counted down to −12 eV, or −17 for Ba 5p and Zn 3d. A shell may have gaps between its marks, so its centre is a mean and needn't be a level. Weight in a distant band can pull a mark far out, and the centre too.", "The shares of the highest filled and the lowest empty state are means over any states that are degenerate with them. Those within 0.3 eV can differ, since a flatter band nearby can outweigh that state.", "The empty d shells of Ba and Sr are projected on for the shares, and not for the counts.", "The d shells of Ba and Sr are wide enough to take in part of the neighbours' states, so their weight in the filled states can be too high.", "These states are calculated without spin–orbit coupling, which would split Ba 5p and Se 4p.", "The remaining notes are on the crystal's structure and ground state.", "The gap in r²SCAN is typically 20 to 30% too narrow, by our tests."], "caution": "Some of these results are doubtful; see the notes after them.", "structure": {"cell": {"a": 4.091, "c": 12.048}, "sites": [["Ba", "1a", 0, 0, 0], ["Sr", "1b", "1/3", "2/3", 0.4996], ["Zn", "1c", "2/3", "1/3", 0.2891], ["Zn", "1c", "2/3", "1/3", 0.7716], ["O", "1c", "2/3", "1/3", 0.4456], ["O", "1c", "2/3", "1/3", 0.9285], ["Se", "1a", 0, 0, 0.6974], ["Se", "1b", "1/3", "2/3", 0.2145]], "relaxed_in": "r²SCAN", "starting_structure": "a calculated one from the Open Quantum Materials Database"}, "values": {"filled_shells": {"Ba 5p": {"electrons_per_atom": 5.8, "centre_eV": -11.0, "lower_mark_eV": -11.5, "upper_mark_eV": -10.0}, "Zn 3d": {"electrons_per_atom": 10.0, "centre_eV": -5.68, "lower_mark_eV": -5.8, "upper_mark_eV": -5.0}, "O 2p": {"electrons_per_atom": 5.4, "centre_eV": -1.5, "lower_mark_eV": -3.9, "upper_mark_eV": -0.6}, "Se 4p": {"electrons_per_atom": 5.3, "centre_eV": -1.8, "lower_mark_eV": -4.4, "upper_mark_eV": -0.5}}, "shares_within_0.3_eV_of_the_valence_band_top_percent": {"Se 4p": 74, "O 2p": 16, "Zn 3d": 6, "Sr 4d": 1, "Ba 5d": 1, "the rest": 3}, "shares_within_0.3_eV_of_the_conduction_band_bottom_percent": {"Se 4p": 7, "O 2p": 4, "Ba 5d": 1, "the rest": 88}, "shares_of_the_highest_filled_state_percent": {"Se 4p": 81, "O 2p": 10, "Zn 3d": 6, "Sr 4d": 1, "the rest": 2}, "shares_of_the_lowest_empty_state_percent": {"Se 4p": 4, "O 2p": 3, "the rest": 93}}, "ground_state": {"method": "r²SCAN", "program": "our DFT code", "energy_above_hull_meV_per_atom": 24, "magnetic_order": "none"}, "notes_on_the_results": {"notes": ["The highest energy at which Ba 5p holds most of the states is −10.63 eV, and the next band begins 4.70 eV above that.", "The rest of the states lies in shells that aren't named, such as most elements' outer s, or in no orbital, as between the atoms. At the conduction-band bottom it is so large that the named shells are a poor description. Most metals' empty p shells aren't projected on, so their neighbours' counts and shares take in part of that weight."]}, "run_times": {"this_property": ["Our DFT code, r²SCAN single point with density of states, 2 runs (8 atoms, 147 k-points, 1,280-point k-mesh for the density of states): 16 to 18 s each on 16 vCPUs (AMD EPYC).", "Of these, the runs added for the analysis of the shells (methods run: r²SCAN) used 4.3 vCPU-minutes.", "Of these, the runs added for the analysis of the band edges (methods run: r²SCAN) used 4.8 vCPU-minutes.", "A calculation may also rest on runs that weren't added for it."]}}